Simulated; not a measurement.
{"formula": "FeN", "space_group": "F-43m", "property": "band gap", "method": {"name": "HSE06, without phonons or spin–orbit coupling", "program": "dft", "known_error": "In our tests on 44 magnetic insulators of 3d metals, HSE06 missed the measured gap, mostly an edge of absorption, by 0.7 eV on average, and was usually too wide."}, "notes": ["Whether the gap is direct is judged in the zone of the magnetic cell, which is 4 times as large as the crystal's primitive cell and folds its bands.", "HSE06 can open a false gap in a magnetic chalcogenide, pnictide or intermetallic compound of V, Cr, Fe, Co or Ni that is really a metal, or make a real gap far too wide: in one of our tests three times the measured one.", "The remaining notes are on the crystal's structure and ground state.", "r²SCAN can choose the wrong magnetic order, or give one to a crystal that really has none."], "caution": "The crystal's structure or ground state is in some doubt; see the notes after the results.", "structure": {"cell": {"a": 4.44}, "sites": [["Fe", "4a", 0, 0, 0], ["N", "4c", 0.25, 0.25, 0.25]], "relaxed_in": "r²SCAN", "starting_structure": "a measured one from the Crystallography Open Database"}, "values": {"band_gap_eV": 1.44, "gap_type": "indirect", "least_direct_gap_eV": 2.42}, "ground_state": {"method": "r²SCAN", "program": "dft", "energy_above_hull_meV_per_atom": 0, "band_gap_eV": 0.12, "magnetic_order": "antiferromagnetic"}, "notes_on_the_results": {"notes": ["The remaining notes are on the crystal's structure and ground state.", "Its volume ends 10% larger than in the measured structure from which it began, which is beyond the usual error.", "Calculated moments can open a gap as narrow as this crystal's in one that is really a metal, as r²SCAN's do in TaSe₂, though a real gap may also be wider."]}, "run_times": {"this_property": ["HSE06 single point with band energies, with its SCF unconverged, 2 runs (8 atoms, 75 k-points, bands at 5 k-points, spin-polarised): 32 to 74 s each on 16 vCPUs.", "PBEsol+U single point (8 atoms, 32 k-points, spin-polarised): 3 s on 4 vCPUs (Intel Xeon).", "HSE06 single point (8 atoms, 75 k-points, spin-polarised): 30 s on 16 vCPUs (Intel Xeon).", "HSE06 single point with band energies (8 atoms, 75 k-points, bands at 5 k-points, spin-polarised): 54 s on 16 vCPUs (AMD EPYC).", "Together these used 51 vCPU-minutes."]}}